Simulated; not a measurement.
{"series": "exchange with a surface group, as the crystal changes (reaction: Si₃H₈(g) + H* → SiH₃* + Si₂H₆(g); face: (001)-2×1; cover of the other sites: H; strain: that of growth on Si; at a surface Si atom)", "what_changes": "the crystal", "about": "These values are gathered from the members' own records, and the series may have further members that aren't given here. A pair of members is compared in the methods that have both. The methods disagree on it if two put it in opposite orders, each by more than any stated margin, and it's otherwise too close to tell if one is within that margin. Signs are counted likewise. A percentage is null where the mean size is within the margin. Agreement between methods doesn't show that they're right.", "quantities": [{"quantity": "the barrier from the lowest earlier minimum on the surface to the saddle, in eV", "methods_and_checks": ["Plane-wave PAW DFT on slabs in the DFT code, with no zero-point terms. A learned potential proposed the structures, r²SCAN+rVV10 converged them, and any other method is a single point on those. This sort of step hasn't been checked against measurements. Where 17 of our saddles' energies from the gas were set against experiments, mostly for small molecules on silicon and metals, r²SCAN+rVV10 was off by 0.38 eV on average (70% of their mean size), and too low in 16. On the same structures the error was 0.30 eV (55%) in rev-vdW-DF2, 0.28 eV (51%) in RPBE. RPBE has no dispersion term, so can put a state that dispersion binds, as it does a large adsorbed molecule, far too high. The methods' agreement is therefore also counted without it. A value “on a cluster” is a hybrid's on the slab, corrected to the named method on a cluster that is cut from it, and so isn't independent of that hybrid's."], "members": [{"member": "Si", "r²SCAN+rVV10": 1.87, "CCSD(T) on a cluster": 2.02, "HSE06-D3(BJ)": 1.84, "rev-vdW-DF2": 1.75, "RPBE": 1.57, "ωB97M-V": 1.9}, {"member": "Si₀.₅Ge₀.₅", "note": "Its own record lists a doubt.", "r²SCAN+rVV10": 1.95, "CCSD(T) on a cluster": 2.13, "HSE06-D3(BJ)": 2.06, "rev-vdW-DF2": 1.83, "RPBE": 1.43, "ωB97M-V": 2.03}, {"member": "Si₀.₇₅Ge₀.₂₅", "r²SCAN+rVV10": 1.97, "CCSD(T) on a cluster": 2.12, "HSE06-D3(BJ)": 2.0, "rev-vdW-DF2": 1.8, "RPBE": 1.66, "ωB97M-V": 2.06}], "agreement": {"margin": 0.03, "all methods but CCSD(T) on a cluster and RPBE": {"on_each_member's_sign": {"agree": 3, "disagree": 0}, "on_each_pair's_order": {"agree": 2, "disagree": 0, "too_close_to_tell": 1}}, "all methods": {"on_each_member's_sign": {"agree": 3, "disagree": 0}, "on_each_pair's_order": {"agree": 1, "disagree": 2}}, "HSE06-D3(BJ) against r²SCAN+rVV10": {"on_each_member's_sign": {"agree": 3, "disagree": 0}, "on_each_pair's_order": {"agree": 2, "disagree": 0, "too_close_to_tell": 1}, "mean_difference": 0.0367, "mean_absolute_difference_as_percent_of_the_mean_size": 2.9, "mean_absolute_difference_in_changes_between_members_as_percent_of_their_mean_size": 140.0}, "rev-vdW-DF2 against r²SCAN+rVV10": {"on_each_member's_sign": {"agree": 3, "disagree": 0}, "on_each_pair's_order": {"agree": 2, "disagree": 0, "too_close_to_tell": 1}, "mean_difference": -0.137, "mean_absolute_difference_as_percent_of_the_mean_size": 7.1, "mean_absolute_difference_in_changes_between_members_as_percent_of_their_mean_size": 50.0}, "ωB97M-V against r²SCAN+rVV10": {"on_each_member's_sign": {"agree": 3, "disagree": 0}, "on_each_pair's_order": {"agree": 2, "disagree": 0, "too_close_to_tell": 1}, "mean_difference": 0.0667, "mean_absolute_difference_as_percent_of_the_mean_size": 3.5, "mean_absolute_difference_in_changes_between_members_as_percent_of_their_mean_size": 60.0}, "CCSD(T) on a cluster against r²SCAN+rVV10": {"on_each_member's_sign": {"agree": 3, "disagree": 0}, "on_each_pair's_order": {"agree": 2, "disagree": 0, "too_close_to_tell": 1}, "mean_difference": 0.16, "mean_absolute_difference_as_percent_of_the_mean_size": 8.3, "mean_absolute_difference_in_changes_between_members_as_percent_of_their_mean_size": 30.0}, "RPBE against r²SCAN+rVV10": {"on_each_member's_sign": {"agree": 3, "disagree": 0}, "on_each_pair's_order": {"agree": 1, "disagree": 1, "too_close_to_tell": 1}, "mean_difference": -0.377, "mean_absolute_difference_as_percent_of_the_mean_size": 19.5, "mean_absolute_difference_in_changes_between_members_as_percent_of_their_mean_size": 220.0}}}, {"quantity": "the largest rise on the whole way from the reactants to the products, any desorption included, in eV", "methods_and_checks": ["Plane-wave PAW DFT on slabs in the DFT code, with no zero-point terms. A learned potential proposed the structures, r²SCAN+rVV10 converged them, and any other method is a single point on those. This sort of step hasn't been checked against measurements. Where 17 of our saddles' energies from the gas were set against experiments, mostly for small molecules on silicon and metals, r²SCAN+rVV10 was off by 0.38 eV on average (70% of their mean size), and too low in 16. On the same structures the error was 0.30 eV (55%) in rev-vdW-DF2, 0.28 eV (51%) in RPBE. RPBE has no dispersion term, so can put a state that dispersion binds, as it does a large adsorbed molecule, far too high. The methods' agreement is therefore also counted without it. A value “on a cluster” is a hybrid's on the slab, corrected to the named method on a cluster that is cut from it, and so isn't independent of that hybrid's."], "members": [{"member": "Si", "r²SCAN+rVV10": 1.87, "CCSD(T) on a cluster": 2.02, "HSE06-D3(BJ)": 1.84, "rev-vdW-DF2": 1.75, "RPBE": 2.01, "ωB97M-V": 1.9}, {"member": "Si₀.₅Ge₀.₅", "note": "Its own record lists a doubt.", "r²SCAN+rVV10": 1.95, "CCSD(T) on a cluster": 2.13, "HSE06-D3(BJ)": 2.06, "rev-vdW-DF2": 1.83, "RPBE": 1.88, "ωB97M-V": 2.03}, {"member": "Si₀.₇₅Ge₀.₂₅", "r²SCAN+rVV10": 1.97, "CCSD(T) on a cluster": 2.12, "HSE06-D3(BJ)": 2.0, "rev-vdW-DF2": 1.8, "RPBE": 2.1, "ωB97M-V": 2.06}], "agreement": {"margin": 0.03, "all methods but CCSD(T) on a cluster and RPBE": {"on_each_member's_sign": {"agree": 3, "disagree": 0}, "on_each_pair's_order": {"agree": 2, "disagree": 0, "too_close_to_tell": 1}}, "all methods": {"on_each_member's_sign": {"agree": 3, "disagree": 0}, "on_each_pair's_order": {"agree": 1, "disagree": 2}}, "HSE06-D3(BJ) against r²SCAN+rVV10": {"on_each_member's_sign": {"agree": 3, "disagree": 0}, "on_each_pair's_order": {"agree": 2, "disagree": 0, "too_close_to_tell": 1}, "mean_difference": 0.0367, "mean_absolute_difference_as_percent_of_the_mean_size": 2.9, "mean_absolute_difference_in_changes_between_members_as_percent_of_their_mean_size": 140.0}, "rev-vdW-DF2 against r²SCAN+rVV10": {"on_each_member's_sign": {"agree": 3, "disagree": 0}, "on_each_pair's_order": {"agree": 2, "disagree": 0, "too_close_to_tell": 1}, "mean_difference": -0.137, "mean_absolute_difference_as_percent_of_the_mean_size": 7.1, "mean_absolute_difference_in_changes_between_members_as_percent_of_their_mean_size": 50.0}, "ωB97M-V against r²SCAN+rVV10": {"on_each_member's_sign": {"agree": 3, "disagree": 0}, "on_each_pair's_order": {"agree": 2, "disagree": 0, "too_close_to_tell": 1}, "mean_difference": 0.0667, "mean_absolute_difference_as_percent_of_the_mean_size": 3.5, "mean_absolute_difference_in_changes_between_members_as_percent_of_their_mean_size": 60.0}, "CCSD(T) on a cluster against r²SCAN+rVV10": {"on_each_member's_sign": {"agree": 3, "disagree": 0}, "on_each_pair's_order": {"agree": 2, "disagree": 0, "too_close_to_tell": 1}, "mean_difference": 0.16, "mean_absolute_difference_as_percent_of_the_mean_size": 8.3, "mean_absolute_difference_in_changes_between_members_as_percent_of_their_mean_size": 30.0}, "RPBE against r²SCAN+rVV10": {"on_each_member's_sign": {"agree": 3, "disagree": 0}, "on_each_pair's_order": {"agree": 1, "disagree": 1, "too_close_to_tell": 1}, "mean_difference": 0.0667, "mean_absolute_difference_as_percent_of_the_mean_size": 5.9, "mean_absolute_difference_in_changes_between_members_as_percent_of_their_mean_size": 210.0}}}, {"quantity": "the saddle's energy from the gas, in eV", "methods_and_checks": ["Plane-wave PAW DFT on slabs in the DFT code, with no zero-point terms. A learned potential proposed the structures, r²SCAN+rVV10 converged them, and any other method is a single point on those. This sort of step hasn't been checked against measurements. Where 17 of our saddles' energies from the gas were set against experiments, mostly for small molecules on silicon and metals, r²SCAN+rVV10 was off by 0.38 eV on average (70% of their mean size), and too low in 16. On the same structures the error was 0.30 eV (55%) in rev-vdW-DF2, 0.28 eV (51%) in RPBE. RPBE has no dispersion term, so can put a state that dispersion binds, as it does a large adsorbed molecule, far too high. The methods' agreement is therefore also counted without it. A value “on a cluster” is a hybrid's on the slab, corrected to the named method on a cluster that is cut from it, and so isn't independent of that hybrid's."], "members": [{"member": "Si", "r²SCAN+rVV10": 1.44, "CCSD(T) on a cluster": 1.43, "HSE06-D3(BJ)": 1.18, "rev-vdW-DF2": 1.3, "RPBE": 2.01, "ωB97M-V": 1.29}, {"member": "Si₀.₅Ge₀.₅", "note": "Its own record lists a doubt.", "r²SCAN+rVV10": 1.51, "CCSD(T) on a cluster": 1.54, "HSE06-D3(BJ)": 1.37, "rev-vdW-DF2": 1.39, "RPBE": 1.88, "ωB97M-V": 1.42}, {"member": "Si₀.₇₅Ge₀.₂₅", "r²SCAN+rVV10": 1.54, "CCSD(T) on a cluster": 1.53, "HSE06-D3(BJ)": 1.33, "rev-vdW-DF2": 1.35, "RPBE": 2.1, "ωB97M-V": 1.45}], "agreement": {"margin": 0.03, "all methods but CCSD(T) on a cluster and RPBE": {"on_each_member's_sign": {"agree": 3, "disagree": 0}, "on_each_pair's_order": {"agree": 2, "disagree": 0, "too_close_to_tell": 1}}, "all methods": {"on_each_member's_sign": {"agree": 3, "disagree": 0}, "on_each_pair's_order": {"agree": 1, "disagree": 2}}, "HSE06-D3(BJ) against r²SCAN+rVV10": {"on_each_member's_sign": {"agree": 3, "disagree": 0}, "on_each_pair's_order": {"agree": 2, "disagree": 0, "too_close_to_tell": 1}, "mean_difference": -0.203, "mean_absolute_difference_as_percent_of_the_mean_size": 13.6, "mean_absolute_difference_in_changes_between_members_as_percent_of_their_mean_size": 120.0}, "rev-vdW-DF2 against r²SCAN+rVV10": {"on_each_member's_sign": {"agree": 3, "disagree": 0}, "on_each_pair's_order": {"agree": 2, "disagree": 0, "too_close_to_tell": 1}, "mean_difference": -0.15, "mean_absolute_difference_as_percent_of_the_mean_size": 10.0, "mean_absolute_difference_in_changes_between_members_as_percent_of_their_mean_size": 70.0}, "ωB97M-V against r²SCAN+rVV10": {"on_each_member's_sign": {"agree": 3, "disagree": 0}, "on_each_pair's_order": {"agree": 2, "disagree": 0, "too_close_to_tell": 1}, "mean_difference": -0.11, "mean_absolute_difference_as_percent_of_the_mean_size": 7.3, "mean_absolute_difference_in_changes_between_members_as_percent_of_their_mean_size": 60.0}, "CCSD(T) on a cluster against r²SCAN+rVV10": {"on_each_member's_sign": {"agree": 3, "disagree": 0}, "on_each_pair's_order": {"agree": 2, "disagree": 0, "too_close_to_tell": 1}, "mean_difference": 0.00333, "mean_absolute_difference_as_percent_of_the_mean_size": 1.1, "mean_absolute_difference_in_changes_between_members_as_percent_of_their_mean_size": 40.0}, "RPBE against r²SCAN+rVV10": {"on_each_member's_sign": {"agree": 3, "disagree": 0}, "on_each_pair's_order": {"agree": 1, "disagree": 1, "too_close_to_tell": 1}, "mean_difference": 0.5, "mean_absolute_difference_as_percent_of_the_mean_size": 33.4, "mean_absolute_difference_in_changes_between_members_as_percent_of_their_mean_size": 200.0}}}, {"quantity": "the adsorption energy, in eV", "methods_and_checks": ["Plane-wave PAW DFT on slabs in the DFT code, with no zero-point terms. A learned potential proposed the structures, r²SCAN+rVV10 converged them, and any other method is a single point on those. This sort of step hasn't been checked against measurements. Where 17 of our saddles' energies from the gas were set against experiments, mostly for small molecules on silicon and metals, r²SCAN+rVV10 was off by 0.38 eV on average (70% of their mean size), and too low in 16. On the same structures the error was 0.30 eV (55%) in rev-vdW-DF2, 0.28 eV (51%) in RPBE. RPBE has no dispersion term, so can put a state that dispersion binds, as it does a large adsorbed molecule, far too high. The methods' agreement is therefore also counted without it. A value “on a cluster” is a hybrid's on the slab, corrected to the named method on a cluster that is cut from it, and so isn't independent of that hybrid's."], "members": [{"member": "Si", "r²SCAN+rVV10": -0.43, "CCSD(T) on a cluster": -0.58, "HSE06-D3(BJ)": -0.66, "rev-vdW-DF2": -0.45, "RPBE": 0.44, "ωB97M-V": -0.61}, {"member": "Si₀.₅Ge₀.₅", "note": "Its own record lists a doubt.", "r²SCAN+rVV10": -0.44, "CCSD(T) on a cluster": -0.59, "HSE06-D3(BJ)": -0.68, "rev-vdW-DF2": -0.44, "RPBE": 0.44, "ωB97M-V": -0.62}, {"member": "Si₀.₇₅Ge₀.₂₅", "r²SCAN+rVV10": -0.43, "CCSD(T) on a cluster": -0.59, "HSE06-D3(BJ)": -0.67, "rev-vdW-DF2": -0.44, "RPBE": 0.44, "ωB97M-V": -0.61}], "agreement": {"margin": 0.03, "all methods but CCSD(T) on a cluster and RPBE": {"on_each_member's_sign": {"agree": 3, "disagree": 0}, "on_each_pair's_order": {"agree": 0, "disagree": 0, "too_close_to_tell": 3}}, "all methods": {"on_each_member's_sign": {"agree": 0, "disagree": 3}, "on_each_pair's_order": {"agree": 0, "disagree": 0, "too_close_to_tell": 3}}, "HSE06-D3(BJ) against r²SCAN+rVV10": {"on_each_member's_sign": {"agree": 3, "disagree": 0}, "on_each_pair's_order": {"agree": 0, "disagree": 0, "too_close_to_tell": 3}, "mean_difference": -0.237, "mean_absolute_difference_as_percent_of_the_mean_size": 54.6, "mean_absolute_difference_in_changes_between_members_as_percent_of_their_mean_size": null}, "rev-vdW-DF2 against r²SCAN+rVV10": {"on_each_member's_sign": {"agree": 3, "disagree": 0}, "on_each_pair's_order": {"agree": 0, "disagree": 0, "too_close_to_tell": 3}, "mean_difference": -0.01, "mean_absolute_difference_as_percent_of_the_mean_size": 2.3, "mean_absolute_difference_in_changes_between_members_as_percent_of_their_mean_size": null}, "ωB97M-V against r²SCAN+rVV10": {"on_each_member's_sign": {"agree": 3, "disagree": 0}, "on_each_pair's_order": {"agree": 0, "disagree": 0, "too_close_to_tell": 3}, "mean_difference": -0.18, "mean_absolute_difference_as_percent_of_the_mean_size": 41.5, "mean_absolute_difference_in_changes_between_members_as_percent_of_their_mean_size": null}, "CCSD(T) on a cluster against r²SCAN+rVV10": {"on_each_member's_sign": {"agree": 3, "disagree": 0}, "on_each_pair's_order": {"agree": 0, "disagree": 0, "too_close_to_tell": 3}, "mean_difference": -0.153, "mean_absolute_difference_as_percent_of_the_mean_size": 35.4, "mean_absolute_difference_in_changes_between_members_as_percent_of_their_mean_size": null}, "RPBE against r²SCAN+rVV10": {"on_each_member's_sign": {"agree": 0, "disagree": 3}, "on_each_pair's_order": {"agree": 0, "disagree": 0, "too_close_to_tell": 3}, "mean_difference": 0.873, "mean_absolute_difference_as_percent_of_the_mean_size": 201.5, "mean_absolute_difference_in_changes_between_members_as_percent_of_their_mean_size": null}}}, {"quantity": "the reaction energy, in eV", "methods_and_checks": ["Plane-wave PAW DFT on slabs in the DFT code, with no zero-point terms. A learned potential proposed the structures, r²SCAN+rVV10 converged them, and any other method is a single point on those. This sort of step hasn't been checked against measurements. Where 17 of our saddles' energies from the gas were set against experiments, mostly for small molecules on silicon and metals, r²SCAN+rVV10 was off by 0.38 eV on average (70% of their mean size), and too low in 16. On the same structures the error was 0.30 eV (55%) in rev-vdW-DF2, 0.28 eV (51%) in RPBE. RPBE has no dispersion term, so can put a state that dispersion binds, as it does a large adsorbed molecule, far too high. The methods' agreement is therefore also counted without it. A value “on a cluster” is a hybrid's on the slab, corrected to the named method on a cluster that is cut from it, and so isn't independent of that hybrid's."], "members": [{"member": "Si", "r²SCAN+rVV10": -0.23, "CCSD(T) on a cluster": -0.27, "HSE06-D3(BJ)": -0.32, "rev-vdW-DF2": -0.26, "RPBE": -0.07, "ωB97M-V": -0.27}, {"member": "Si₀.₅Ge₀.₅", "note": "Its own record lists a doubt.", "r²SCAN+rVV10": -0.24, "CCSD(T) on a cluster": -0.28, "HSE06-D3(BJ)": -0.33, "rev-vdW-DF2": -0.26, "RPBE": -0.08, "ωB97M-V": -0.27}, {"member": "Si₀.₇₅Ge₀.₂₅", "r²SCAN+rVV10": -0.23, "CCSD(T) on a cluster": -0.28, "HSE06-D3(BJ)": -0.33, "rev-vdW-DF2": -0.26, "RPBE": -0.07, "ωB97M-V": -0.27}], "agreement": {"margin": 0.03, "all methods but CCSD(T) on a cluster and RPBE": {"on_each_member's_sign": {"agree": 3, "disagree": 0}, "on_each_pair's_order": {"agree": 0, "disagree": 0, "too_close_to_tell": 3}}, "all methods": {"on_each_member's_sign": {"agree": 3, "disagree": 0}, "on_each_pair's_order": {"agree": 0, "disagree": 0, "too_close_to_tell": 3}}, "HSE06-D3(BJ) against r²SCAN+rVV10": {"on_each_member's_sign": {"agree": 3, "disagree": 0}, "on_each_pair's_order": {"agree": 0, "disagree": 0, "too_close_to_tell": 3}, "mean_difference": -0.0933, "mean_absolute_difference_as_percent_of_the_mean_size": 40.0, "mean_absolute_difference_in_changes_between_members_as_percent_of_their_mean_size": null}, "rev-vdW-DF2 against r²SCAN+rVV10": {"on_each_member's_sign": {"agree": 3, "disagree": 0}, "on_each_pair's_order": {"agree": 0, "disagree": 0, "too_close_to_tell": 3}, "mean_difference": -0.0267, "mean_absolute_difference_as_percent_of_the_mean_size": 11.4, "mean_absolute_difference_in_changes_between_members_as_percent_of_their_mean_size": null}, "ωB97M-V against r²SCAN+rVV10": {"on_each_member's_sign": {"agree": 3, "disagree": 0}, "on_each_pair's_order": {"agree": 0, "disagree": 0, "too_close_to_tell": 3}, "mean_difference": -0.0367, "mean_absolute_difference_as_percent_of_the_mean_size": 15.7, "mean_absolute_difference_in_changes_between_members_as_percent_of_their_mean_size": null}, "CCSD(T) on a cluster against r²SCAN+rVV10": {"on_each_member's_sign": {"agree": 3, "disagree": 0}, "on_each_pair's_order": {"agree": 0, "disagree": 0, "too_close_to_tell": 3}, "mean_difference": -0.0433, "mean_absolute_difference_as_percent_of_the_mean_size": 18.6, "mean_absolute_difference_in_changes_between_members_as_percent_of_their_mean_size": null}, "RPBE against r²SCAN+rVV10": {"on_each_member's_sign": {"agree": 3, "disagree": 0}, "on_each_pair's_order": {"agree": 0, "disagree": 0, "too_close_to_tell": 3}, "mean_difference": 0.16, "mean_absolute_difference_as_percent_of_the_mean_size": 68.6, "mean_absolute_difference_in_changes_between_members_as_percent_of_their_mean_size": null}}}]}